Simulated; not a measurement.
{"formula": "Ti2FeGa2", "space_group": "I4_1/amd", "property": "magnetic ground state among collinear orders", "method": {"name": "r²SCAN", "program": "dft", "known_error": "On metals of V to Ni other than oxides and halides in our tests, it told rightly whether a magnet has a net moment or is an antiferromagnet in 82 of 96, made strong magnets' net moments 14% too large on average, and gave moments to 13 of 22 that have no magnetic order. Its competing phases and elements may have used any of our builds. Put on one zero, their energies agreed within 0.13 meV per atom in nine of ten, but about one magnetic run in fifty ended in another state."}, "notes": ["The moments are spins alone, and a site's is that within a sphere whose radius is about 0.4 of its atom's shortest bond.", "Moments that are too large can reverse the polarisation's sign, as they do in iron.", "r²SCAN puts the magnetic metals Cr, Fe and Co too low in energy beside many of their compounds, so one that has been made can seem unstable, most of all where that element is among its competing phases.", "In our tests r²SCAN made most magnetic metals' net moments too large, a few by over half. A weak moment can be several times too large, and even a large one may not be real."], "caution": "Some of these results are doubtful; see the notes after them.", "values": {"magnetic_order": "ferrimagnetic", "kind_of_order_is_decided_in_this_method": false, "net_moment_μB_per_formula_unit": 0.03, "magnetisation_T": 0.005, "site_moments_μB": {"Ti": -0.23, "Fe": 0.68}, "spin_polarisation_at_fermi_level_percent": -41, "list_of_orders": [{"order": "spins opposed in all of the Fe–Ti pairs at 2.41 Å, all of the Ti–Ti pairs at 2.84 Å, half at 4.08 Å and half of the Fe–Fe pairs at 4.08 Å (0.3 μB on only half of the Ti)", "energy_meV_per_magnetic_atom": -0.1}, {"order": "parallel spins on Fe", "energy_meV_per_magnetic_atom": 0}, {"order": "spins opposed in all of the Fe–Ti pairs at 2.41 Å, half of the Ti–Ti pairs at 2.84 Å, none at 4.08 Å and none of the Fe–Fe pairs at 4.08 Å", "energy_meV_per_magnetic_atom": 0.5}]}, "structure": {"origin_choice": 2, "cell": {"a": 4.084, "c": 18.213}, "sites": [["Ti", "8e", 0, 0.25, 0.0543], ["Fe", "4a", 0, 0.75, 0.125], ["Ga", "8e", 0, 0.25, 0.2007]], "relaxed_in": "r²SCAN", "starting_structure": "a calculated one from the Alexandria database"}, "ground_state": {"method": "r²SCAN", "program": "dft", "energy_above_hull_meV_per_atom": 75}, "notes_on_the_results": {"notes": ["By their coarse meshes of k-points, the list's energies can be several meV off.", "The polarisation is averaged over about 0.1 eV, and is negative since it favours the minority spin.", "The magnetic order is undecided, since the lowest states are too close to rank with confidence. The values are for one of them. The sites' moments are largely cancelled by an opposed spin that is spread over the other atoms and between them. DFT often gives a metal weak moments that the real one lacks, so this one's may not be real.", "No state is clearly lower than this one, of those found from 12 collinear starts. The list's distances and energies, per Fe, are from rougher runs with fewer k-points, on the structure relaxed from parallel spins. With the two compared states relaxed and with the full k-points, the best other state lies 0.3 meV per Fe lower. That is so slight that the state that parallel spins led to is shown by convention. The list leaves out further states, from +0.8 up.", "It isn't a half-metal: the majority spin has a gap of 0.16 eV, but the Fermi level lies 0.06 eV above it."]}}